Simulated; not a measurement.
{"formula": "Na2Ba6Mn2Ru2O17", "space_group": "P6_3/mmc", "property": "electric field gradients and quadrupole couplings", "method": {"name": "r²SCAN+U (U = 1.7 eV on Mn)", "program": "dft", "known_error": "In our tests on 74 crystals, none a known magnet or with a U, 83 quadrupole couplings lay typically 10% from the measured ones, but small ones can be far off, and in four salts with nearly degenerate d orbitals Fe's Mössbauer splittings were mostly 1.6 to 3 times too large."}, "notes": ["The gradients are for atoms at rest. Vzz is the tensor's principal value of largest size. A coupling is the size of eQVzz/h, for the isotope's tabulated quadrupole moment Q (Stone, IAEA, INDC(NDS)-0833, 2021). A site's number counts its element's sites in the structure's order.", "The gradients are those of the magnetic state, whose order, uneven filling of the orbitals or slight distortion can give a site a gradient or an asymmetry that the structure's symmetry forbids. Where it makes a site's atoms differ, the largest is given. An NQR line leaves out the hyperfine field of that order, which would split it.", "The remaining notes are on the crystal's structure and ground state.", "r²SCAN+U can choose the wrong magnetic order, or give one to a crystal that really has none."], "caution": "The crystal's structure or ground state is in some doubt; see the notes after the results.", "values": {"sites": {"Na": {"Vzz_1e21_V_per_m2": -0.41, "asymmetry": 0.02, "Vzz_axis": "along c", "isotope": "23Na", "quadrupole_coupling_size_MHz": 1.03, "highest_NQR_line_MHz": 0.516}, "Ba1": {"Vzz_1e21_V_per_m2": -15.8, "asymmetry": 0.0, "isotope": "137Ba", "quadrupole_coupling_size_MHz": 90.2, "highest_NQR_line_MHz": 45.1}, "Ba2": {"Vzz_1e21_V_per_m2": 2.18, "asymmetry": 0.05, "isotope": "137Ba", "quadrupole_coupling_size_MHz": 12.4, "highest_NQR_line_MHz": 6.22}, "Ba3": {"Vzz_1e21_V_per_m2": -10.0, "asymmetry": 0.0, "isotope": "137Ba", "quadrupole_coupling_size_MHz": 57.3, "highest_NQR_line_MHz": 28.6}, "Ba4": {"Vzz_1e21_V_per_m2": 8.97, "asymmetry": 0.01, "isotope": "137Ba", "quadrupole_coupling_size_MHz": 51.2, "highest_NQR_line_MHz": 25.6}, "Mn": {"Vzz_1e21_V_per_m2": 0.28, "asymmetry": 0.29, "isotope": "55Mn", "quadrupole_coupling_size_MHz": 2.2, "highest_NQR_line_MHz": 0.649}, "Ru": {"Vzz_1e21_V_per_m2": -1.48, "asymmetry": 0.02, "isotope": "101Ru", "quadrupole_coupling_size_MHz": 16.5, "highest_NQR_line_MHz": 4.94}, "O1": {"Vzz_1e21_V_per_m2": 6.57, "asymmetry": 0.0, "isotope": "17O", "quadrupole_coupling_size_MHz": 4.06, "highest_NQR_line_MHz": 1.22}, "O2": {"Vzz_1e21_V_per_m2": -5.2, "asymmetry": 0.05, "isotope": "17O", "quadrupole_coupling_size_MHz": 3.22, "highest_NQR_line_MHz": 0.965}, "O3": {"Vzz_1e21_V_per_m2": 5.91, "asymmetry": 0.11, "isotope": "17O", "quadrupole_coupling_size_MHz": 3.66, "highest_NQR_line_MHz": 1.09}, "O4": {"Vzz_1e21_V_per_m2": 7.15, "asymmetry": 0.04, "isotope": "17O", "quadrupole_coupling_size_MHz": 4.43, "highest_NQR_line_MHz": 1.33}}}, "structure": {"cell": {"a": 5.829, "c": 29.61}, "sites": [["Na", "4e", 0, 0, 0.1245], ["Ba", "2a", 0, 0, 0], ["Ba", "2b", 0, 0, 0.25], ["Ba", "4f", "1/3", "2/3", 0.0924], ["Ba", "4f", "1/3", "2/3", 0.6784], ["Mn", "4f", "1/3", "2/3", 0.5524], ["Ru", "4f", "1/3", "2/3", 0.2046], ["O", "4f", "1/3", "2/3", 0.0039], ["O", "6h", 0.4876, 0.9752, 0.25], ["O", "12k", 0.1774, 0.3548, 0.1701], ["O", "12k", 0.1769, 0.3538, 0.5734]], "relaxed_in": "r²SCAN+U (U = 1.7 eV on Mn)", "starting_structure": "a measured one from the Crystallography Open Database"}, "ground_state": {"method": "r²SCAN+U", "program": "dft", "energy_above_hull_meV_per_atom": 0, "magnetic_order": "antiferromagnetic"}, "notes_on_the_results": {"notes": ["Among the atoms of Na, Vzz lies along 2 different directions.", "The remaining notes are on the crystal's structure and ground state.", "The electrons with a U may settle in several states, and this is the lowest that a search found in this cell.", "The crystal has moments on Ru, which has no U, and in our tests on such compounds the gap in r²SCAN+U was typically a third of HSE06's.", "The ground state leaves out spin–orbit coupling, which is strong on Ru, and can change or remove the moments, and with them the order and any gap."]}, "run_times": {"this_property": ["r²SCAN+U single point with electric field gradients (116 atoms, 48 k-points, spin-polarised): 23 min on 32 vCPUs (Intel Xeon)."]}}